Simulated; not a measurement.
{"formula": "Mg3Ta2O8", "space_group": "Cmce", "property": "lattice thermal conductivity", "of": {"temperature_K": 600}, "method": {"name": "the phonons' Boltzmann equation with three-phonon, four-phonon and isotope scattering, and wave-like tunnelling between branches, on forces from r²SCAN", "program": "The DFT code, phono3py 4.13 and FourPhonon 1.3, with our own scripts for the force constants", "known_error": "In our test of r²SCAN near 300 K on 7 crystals with such strongly damped phonons, it was typically a factor of 1.4 from the measured value, and mostly too low."}, "notes": ["The crystal is taken as perfectly ordered, and any mixing of its elements on one kind of site, as in a solid solution, would usually lower the conductivity, and greatly if their masses differ widely.", "The conductivity is a mean over directions, for the perfect lattice as it is at 0 K, whether or not that survives to this temperature.", "The force constants were fitted to the forces in 54 randomly displaced supercells, with Born charges found by perturbation theory with r²SCAN.", "The strongest bonds set the cubic forces' share, which says little of a loosely held atom.", "The carriers' medians are weighted by the heat that each mode carries, and that of the free path needn't be the product of the other two. These medians follow whichever modes still carry the heat, so more scattering can raise them.", "Branches are counted from the lowest at each wavevector.", "The phonons' mesh has 210 wavevectors, and a listed mode's share of the heat is that of all its equivalent wavevectors together. The modes nearest Γ also stand for the longer waves that the mesh misses, so their shares, and those of the lowest frequencies, depend on the mesh.", "Tunnelling between branches is in the conductivity, and is left out of the shares of the heat and of the medians.", "The grains' walls are taken to scatter every phonon. The values by axis within one grain have the bulk crystal's tunnelling.", "An element's sites are numbered in the order in which the structure lists them.", "Wavevectors q are in the reciprocal axes of the conventional cell.", "The values leave out spin–orbit coupling.", "The remaining notes are on the crystal's structure and ground state.", "In a wide-gap oxide of Ti, V, Nb, Ta, Mo or W, the gap in r²SCAN is typically 0 to 15% below the measured edge of absorption, by our tests."], "caution": "Some of these results are doubtful; see the notes after them.", "structure": {"cell": {"a": 6.126, "b": 11.873, "c": 8.571}, "sites": [["Mg", "4a", 0, 0, 0], ["Mg", "8e", 0.25, 0.1309, 0.25], ["Ta", "8f", 0, 0.1246, 0.6175], ["O", "8f", 0, 0.0003, 0.2428], ["O", "8f", 0, 0.2431, 0.232], ["O", "16g", 0.2421, 0.116, 0.4913]], "relaxed_in": "r²SCAN", "starting_structure": "a guess, made by putting other elements into another crystal's structure, and relaxing or resizing it with learned potentials"}, "values": {"conductivity_W_per_m_K": 4.2, "conductivity_by_axis_W_per_m_K": {"a": 4.6, "b": 3.5, "c": 4.5}, "isotopically_pure_conductivity_W_per_m_K": 4.2, "conductivity_in_100_nm_grains_W_per_m_K": 3.1, "conductivity_by_axis_within_one_100_nm_grain_W_per_m_K": {"a": 3.4, "b": 2.6, "c": 3.2}, "frequency_below_which_heat_is_carried_in_100_nm_grains_cm-1": {"50%": 66, "90%": 246}, "percent_of_heat_by_the_lowest_three_branches_in_100_nm_grains": 66, "lattice_thermal_diffusivity_mm2_per_s": 1.3, "isochoric_heat_capacity_MJ_per_m3_K": 3.16, "heat_carriers": {"median_free_path_nm": 34, "median_speed_km_per_s": 3.1, "median_lifetime_ps": 9.5, "percent_of_heat_capacity_that_carries_half_the_heat": 0.47}, "frequency_below_which_heat_is_carried_cm-1": {"50%": 60, "90%": 207}, "percent_of_heat_by_frequency_cm-1": {"0 to 50": 36, "50 to 100": 46, "100 to 150": 7, "150 to 200": 2, "200 to 250": 4, "250 to 300": 2, "over 300": 5}, "percent_of_heat_by_branch": {"1": 20, "2": 37, "3": 19, "4": 3, "5": 2, "6": 2, "7 to 78": 18}, "modes_that_carry_the_most_heat": [{"branch": 2, "at": "q = (0, 0, 1/5)", "equivalent_wavevectors": 2, "frequency_cm-1": 29, "speed_km_per_s": 3.6, "lifetime_ps": 59, "percent_of_heat": 4.8}, {"branch": 2, "at": "q = (1/7, 0, 0)", "equivalent_wavevectors": 2, "frequency_cm-1": 29, "speed_km_per_s": 3.7, "lifetime_ps": 56, "percent_of_heat": 4.7}, {"branch": 2, "at": "q = (1/7, 1/3, 1/5)", "equivalent_wavevectors": 8, "frequency_cm-1": 50, "speed_km_per_s": 3.3, "lifetime_ps": 20, "percent_of_heat": 4.5}, {"branch": 1, "at": "q = (1/7, 1/3, 0)", "equivalent_wavevectors": 4, "frequency_cm-1": 40, "speed_km_per_s": 3.2, "lifetime_ps": 27, "percent_of_heat": 3.4}, {"branch": 3, "at": "q = (1/7, 0, 1/5)", "equivalent_wavevectors": 4, "frequency_cm-1": 64, "speed_km_per_s": 5.3, "lifetime_ps": 10, "percent_of_heat": 3.1}, {"branch": 2, "at": "q = (1/7, 1/3, 0)", "equivalent_wavevectors": 4, "frequency_cm-1": 42, "speed_km_per_s": 3.4, "lifetime_ps": 22, "percent_of_heat": 3.0}, {"branch": 1, "at": "q = (0, 0, 1/5)", "equivalent_wavevectors": 2, "frequency_cm-1": 24, "speed_km_per_s": 3.0, "lifetime_ps": 52, "percent_of_heat": 3.0}, {"branch": 3, "at": "q = (0, 1/3, 0)", "equivalent_wavevectors": 2, "frequency_cm-1": 54, "speed_km_per_s": 5.4, "lifetime_ps": 13, "percent_of_heat": 3.0}], "heat_capacity_weighted_anharmonic_linewidth_percent_of_frequency": 4.3, "cubic_forces_at_classical_thermal_displacements_percent_of_harmonic": 21, "four_phonon_percent_of_heat_carrying_phonons_scattering": 6, "tunnelling_percent_of_conductivity": 17}, "ground_state": {"method": "r²SCAN", "program": "dft", "energy_above_hull_meV_per_atom": 77, "magnetic_order": "none"}, "notes_on_the_results": {"notes": ["The conductivity would be 6% higher without four-phonon scattering, and unchanged in the relaxation-time approximation.", "Our own correction for the longest sound waves, which phono3py's mesh samples poorly, gives 16% of the conductivity.", "Tunnelling isn't calculated again for the mean values without four-phonon scattering, with one isotope of each element and in grains, but is held at 0.71 W/(m K).", "By the fitted force constants, the lowest optical mode at Γ is 84 cm⁻¹, moving the atoms mostly along a, with 79% of its kinetic energy on Ta and 20% on O (19% on O3); and the lowest mode of the waves that double the cell, at q = (0, 0, 1/2), is 58 cm⁻¹, moving the atoms mostly along b, with 69% of its kinetic energy on Ta, 19% on O and 12% on Mg.", "At 600 K its phonons are strongly damped. Heat then also shifts their frequencies, which is left out, and can change the value by a third or more.", "A separate calculation of its harmonic spectrum, by frozen waves, found no imaginary mode at its own wavevectors.", "The remaining notes are on the crystal's structure and ground state.", "Another structure of this formula, one built by analogy with a form of Zn₃Ta₂O₈, in space group C2/c, lies 20 meV per atom below the crystal."]}, "run_times": {"this_property": ["Drawing of randomly displaced supercells: 3 s on 4 vCPUs (AMD EPYC).", "r²SCAN single point, 58 runs: from 8 s (104 atoms, 2 k-points) to 54 s (130 atoms, 6 k-points) on 16 vCPUs, summing to 18 min.", "r²SCAN DFPT permittivity and Born charges with their ground state (26 atoms, 45 k-points, further k-points of its own for the field's response): 23 s on 16 vCPUs (AMD EPYC).", "phono3py and FourPhonon, phonon Boltzmann transport with three-phonon scattering and randomly sampled four-phonon processes, after a fit of force constants to given forces (26 atoms, 210 three-phonon q-points): 3.2 min on 16 vCPUs (Intel Xeon).", "Together these used 5.9 vCPU-hours."]}}